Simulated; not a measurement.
{"fragment": "Cp", "formula": "C5H5", "abbreviations": {"Cp": "cyclopentadienyl, C5H5"}, "face": "Al₃Ti(110)", "about": "Part of a network of reactions for the thermal atomic layer deposition of Al3Ti on itself. The slab was cut from the crystal at rev-vdW-DF2's lattice (a = 3.833, c = 8.610 Å), and is 8.1 Å thick, with its lowest 57% of atoms held and Al outermost. In rev-vdW-DF2 it had the lowest surface energy of 23 endings of 9 low-index faces that aren't polar, each in its smallest cell, at chemical potentials midway between those of the film's equilibria with its two neighbouring solids. In rev-vdW-DF2's tests of this slab with Cl, CO and an adatom, a finer k-mesh than the energies' moved an energy of adsorption by up to 0.03 eV (1.9%), a wider cell (where the site was the same) by 0.007 eV (0.5%), and more held layers by 0.07 eV (4.5%), where the percentages are of those energies' mean size.", "method": "Plane-wave PAW DFT. rev-vdW-DF2 made the structures and vibrations, from starts that learned potentials proposed, and r²SCAN+rVV10, optB88-vdW and RPBE are single points on those structures. optB88-vdW is close kin to rev-vdW-DF2, so their agreement shows little, and RPBE has no dispersion, so it binds large fragments too weakly. A star marks what is adsorbed. Each fragment is alone in its cell on a clean face, where a film that grows is crowded and rough. Energies are electronic, with no zero-point energy unless they say so. The slab is Al66Ti18, with its lowest 48 atoms held, in a cell of 1.40 nm² by 25 Å, with a dipole correction. Its k-mesh is 2×2 shifted for structures and 3×3 shifted for energies, which are extrapolated from a Gaussian smearing of 0.2 eV. Each energy had a search for lower electronic states. rev-vdW-DF2's also tested for a magnet, and the other methods have spin only where it found one. Free molecules and solids were relaxed in rev-vdW-DF2 too, in cells and meshes of their own, and each method has one cutoff for them and the slab. Atoms count as bonded within 1.22 times the sum of their covalent radii plus 0.1 Å, and hollows of different stacking aren't told apart. Wavenumbers are with the slab held still, so by the reduced mass the stretch of a bond to one of its atoms is too low, by up to about half where that atom is much the lighter.", "search": "The learned potential PET-MAD relaxed 112 starts, which were made by docking it at random sites. It then tried 96 changes to the lowest. Another learned potential relaxed 144 more starts. DFT relaxed 6 of the proposed structures.", "known_errors": ["Against 9 binding energies of H, O and small molecules on Ru, Rh and Ir, derived from measurements, the mean absolute error was 0.33 eV (29% of the mean size) in rev-vdW-DF2, 0.49 (43%) in r²SCAN+rVV10, 0.33 (29%) in optB88-vdW and 0.29 (25%) in RPBE. In rev-vdW-DF2, all of them were too strong. RPBE's error is mostly that of NH₃ and two alkanes, which it binds too weakly or not at all. In rev-vdW-DF2, 7 differences between them of over 0.2 eV (0.61 on average) were 25% off, and 100% had the right sign. So rev-vdW-DF2 missed our pass mark (0.2 eV and 25%, with differences under 50% off and 85% right in sign). Trends between faces are barely tested. No measured case had a halogen, a precursor or a large ligand, or was on Mo or a compound.", "A random 75 early fragments were searched again, about three times as hard and from another seed. In rev-vdW-DF2 that found a state over 0.1 eV lower (3% of a mean formation energy) in 6 of them, by at most 0.8 eV. The larger ones among them had had about 50 to 65 starts on PET-MAD, where later ones have 112."], "formation_energy_eV": {"reaction": "5 CH4(g) → (Cp)* + 7.5 H2(g)", "rev-vdW-DF2": 5.18, "r²SCAN+rVV10": 5.94, "optB88-vdW": 5.11, "RPBE": 6.44, "range": "1.33 eV, 23% of their mean size (0.83 eV without RPBE)", "signs": "agree"}, "in_rev-vdW-DF2": {"bonded": "C to 1 Al (×2)", "bonds_to_the_slab_Å": {"C1–Al(s)": [2.28], "C3–Al(s)": [2.35]}, "own_bonds_Å": {"C1–C3": 1.45, "C3–C5": 1.42, "C5–C7": 1.41, "C1–C9": 1.43, "C7–C9": 1.4}, "bader_charge_e": -0.75, "bader_charges_e": {"C1": -0.36, "C3": -0.31, "C5": -0.14, "C7": -0.04, "C9": -0.1}, "work_function_eV": {"clean": 4.3, "with_it": 4.23}, "largest_move_of_a_slab_atom_Å": 0.13, "wavenumbers_cm-1": "44 57 80 104 209 229 565 579 722 737 751 805 820 835 867 986 997 1049 1057 1104 1239 1327 1345 1412 1427 3094 3099 3110 3114 3136", "poses_and_their_eV_above_it_on_the_structures_mesh": [["C to 1 Al (×2)", 0.0], ["C to 1 Al (×3)", 0.0]], "structure_Å": "C1 0.00 0.00 2.30; H2 0.68 -0.84 2.41; C3 -1.44 -0.12 2.29; H4 -1.99 -1.06 2.33; C5 -1.97 1.17 2.56; H6 -3.03 1.41 2.67; C7 -0.90 2.07 2.73; H8 -1.00 3.14 2.90; C9 0.30 1.37 2.59; H10 1.30 1.78 2.69; Al(s) 0.57 0.43 0.13; Al(s) -2.16 0.44 0.12"}, "run_times": ["a search for a fragment's poses with the learned potential PET-MAD (94 atoms): 604 s on 16 vCPUs (AMD EPYC).", "relaxations with a learned potential, and not DFT (94 atoms): 14 s on one shared H100.", "rev-vdW-DF2 relaxation of a slab, 7 runs (84 to 94 atoms): 22 to 1,183 s each on 16 vCPUs (AMD EPYC, Intel Xeon).", "rev-vdW-DF2 single point on a slab, with a search for lower electronic states, 3 runs (84 to 94 atoms): 16 to 228 s each on 16 vCPUs (AMD EPYC).", "r²SCAN+rVV10 single point on a slab, with a search for lower electronic states, 2 runs (84 to 94 atoms): 87 to 143 s each on 16 vCPUs (AMD EPYC).", "optB88-vdW single point on a slab, with a search for lower electronic states, 2 runs (84 to 94 atoms): 23 to 95 s each on 16 vCPUs (AMD EPYC, Intel Xeon).", "RPBE single point on a slab, with a search for lower electronic states, 2 runs (84 to 94 atoms): 21 to 26 s each on 16 vCPUs (AMD EPYC).", "rev-vdW-DF2 force constants of an adsorbate by finite differences in the DFT code, 2 runs (94 atoms): 457 to 510 s each on 16 vCPUs (AMD EPYC, Intel Xeon)."]}